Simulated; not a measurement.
{"material": "amorphous Ba₀.₈Be₀.₂O₁ on GaN", "family": "amorphous insulators on GaN and silicon carbide", "design": {"channel": "GaN", "host": "Ba", "guest": "Be", "share": 0.2, "nitrogen": 0}, "what": "one cell of amorphous Ba₀.₈Be₀.₂O₁", "formula": "Ba40Be10O50", "method": "Quenched from the melt with the learned potential PET-MAD, which also gave the vibrations, and relaxed with its cell in r²SCAN (our DFT code). The gap with vibrations is from one snapshot, so its difference from the gap at rest is noisy. A gap is at Γ. It passes over one filled level for every 20 anions, and up to as many empty ones that are spread over fewer than ten atoms. Our DFT code is version 0.2.0, and VASP is version 6.6.1, in our patched build r10. PET-MAD gives forces in two ways, as the gradient of its energy and by a quicker direct prediction, which needn't agree with it. This cell was quenched with the gradient, and the glasses in the method's own check against measurements with the direct forces. The optical permittivity is from r²SCAN in VASP.", "check_against_measurements": {"summary": "Barriers for holes were compared with 18 photoemission values from three groups, mostly of simple oxides on GaN. A change of insulator within one group's values was 0.63 eV off, against 1.03 eV for predicting no change, but among the metal oxides alone it was hardly better than predicting no change. Barriers for electrons failed the same check (1.6 eV off, no better than no change), and oxynitrides, the interface's own dipole and the other properties are unchecked.", "properties": {"barrier for holes": {"bar": "missed, with an error in a change of 0.63 eV, where 0.5 was allowed and predicting no change gives 1.03", "least_change_taken_as_resolved": "0.65 eV"}}, "failed": {"barrier for electrons": "an error in a change of 1.63 eV, against a bar of 0.50 and 1.60 for predicting no change"}}, "known_limit": "Against 12 measured cases on GaN and SiC, ten of this method's conduction edges were within about 0.8 eV, as often high as low. MgO's was about 3 eV too low, and that of an oxide of Al and Ti 1.5 eV too high. So a change in the barrier for electrons between insulators was no better than predicting none.", "caveats": ["By our own rule, a cell is partly crystallised if its cations' strongest Bragg peak is over half a perfect crystal's. Glassy ones have 0.15 to 0.4 of it, and some lie between.", "The hybrid's gaps of these glasses can miss those of real films by about 2 eV either way. Silica's is 9.9 eV against a measured 8.9 (Afanas'ev and Stesmans, 2000), and MgO's barriers on GaN are 2.3 eV for holes and 0.1 for electrons, against a measured 1.2 and 2.8 (Supardan and colleagues, 2019)."], "quench_ps": 14.1, "partly_crystallised": false, "density_g_cm3": 5.235, "optical_permittivity_zz": 3.634, "gap_ev": {"r2scan": 2.905, "hse06": 3.801, "dielectric_dependent_pbe0": 4.731, "dielectric_dependent_pbe0_with_vibrations": 4.704}, "cations": {"Ba": {"anions_around": 5.45, "median_bond_angstrom": 2.707}, "Be": {"anions_around": 3.1, "median_bond_angstrom": 1.556}}, "largest_force_left_ev_angstrom": 0.028, "structure_from_learned_potential": {"lattice_angstrom": [[12.632, 0.0, 0.0], [0.0, 12.632, 0.0], [0.0, 0.0, 12.632]], "sites_fractional": [["Be", 0.2538, 0.2649, 0.1507], ["Ba", 0.4691, 0.0589, 0.6616], ["Ba", 0.705, 0.0127, 0.154], ["O", 0.8503, 0.2148, 0.4775], ["Ba", 0.9313, 0.6997, 0.0239], ["O", 0.7714, 0.7251, 0.5844], ["Ba", 0.526, 0.3045, 0.819], ["Ba", 0.9932, 0.3677, 0.0453], ["O", 0.9669, 0.4268, 0.2702], ["Ba", 0.4306, 0.5839, 0.7644], ["Ba", 0.4488, 0.9191, 0.2546], ["O", 0.3248, 0.3512, 0.2064], ["O", 0.2421, 0.9942, 0.9575], ["O", 0.6199, 0.2206, 0.0233], ["O", 0.4275, 0.8369, 0.6491], ["Ba", 0.7364, 0.6336, 0.7485], ["O", 0.7944, 0.3242, 0.0936], ["Be", 0.7031, 0.0619, 0.7034], ["Ba", 0.074, 0.7635, 0.3091], ["O", 0.3341, 0.6961, 0.9086], ["Be", 0.9636, 0.5411, 0.2187], ["Ba", 0.3341, 0.23, 0.3772], ["O", 0.9821, 0.5148, 0.9065], ["O", 0.5503, 0.9105, 0.0752], ["O", 0.7143, 0.6795, 0.0012], ["O", 0.8613, 0.7835, 0.8073], ["O", 0.6387, 0.1627, 0.7265], ["Be", 0.3144, 0.7439, 0.3024], ["O", 0.4148, 0.7623, 0.3915], ["Ba", 0.7119, 0.4855, 0.9767], ["Ba", 0.6439, 0.0866, 0.4248], ["Ba", 0.7007, 0.725, 0.2086], ["O", 0.7985, 0.0299, 0.7757], ["Be", 0.6619, 0.5241, 0.4606], ["O", 0.476, 0.3976, 0.6495], ["O", 0.0775, 0.2704, 0.6972], ["Ba", 0.2257, 0.8118, 0.0703], ["O", 0.492, 0.9295, 0.823], ["Ba", 0.6977, 0.3257, 0.5977], ["Ba", 0.9653, 0.9495, 0.8843], ["O", 0.063, 0.9252, 0.4886], ["O", 0.3525, 0.4319, 0.4768], ["O", 0.8454, 0.8987, 0.0699], ["Ba", 0.4565, 0.5692, 0.328], ["Ba", 0.996, 0.3616, 0.4671], ["O", 0.1676, 0.7874, 0.6144], ["Ba", 0.4396, 0.0486, 0.966], ["Ba", 0.8734, 0.6318, 0.4528], ["Ba", 0.8473, 0.8963, 0.6245], ["O", 0.5883, 0.5181, 0.1657], ["Ba", 0.1907, 0.5571, 0.9345], ["Ba", 0.1777, 0.1999, 0.8606], ["O", 0.4399, 0.0643, 0.4451], ["Ba", 0.9654, 0.4267, 0.7345], ["O", 0.375, 0.7192, 0.1892], ["O", 0.6854, 0.2133, 0.2327], ["Ba", 0.1178, 0.0358, 0.334], ["Ba", 0.2622, 0.8537, 0.8008], ["O", 0.6557, 0.6236, 0.3903], ["O", 0.1341, 0.2085, 0.4432], ["O", 0.2461, 0.8613, 0.2935], ["O", 0.5743, 0.7389, 0.7705], ["Ba", 0.3083, 0.89, 0.4949], ["Ba", 0.8828, 0.2125, 0.2751], ["O", 0.0609, 0.5775, 0.1531], ["O", 0.3652, 0.1919, 0.7865], ["Ba", 0.6845, 0.864, 0.9045], ["Be", 0.464, 0.4261, 0.5316], ["Ba", 0.7917, 0.2078, 0.8834], ["Ba", 0.2206, 0.6026, 0.5504], ["Ba", 0.592, 0.7953, 0.5053], ["Ba", 0.2705, 0.3375, 0.6463], ["Ba", 0.7366, 0.4384, 0.2712], ["Ba", 0.4804, 0.3735, 0.089], ["O", 0.2492, 0.1547, 0.2064], ["O", 0.5119, 0.4872, 0.9207], ["O", 0.0308, 0.5407, 0.5562], ["Be", 0.094, 0.8841, 0.5993], ["Ba", 0.1105, 0.0831, 0.0795], ["O", 0.1022, 0.7522, 0.9096], ["O", 0.1862, 0.2931, 0.0522], ["Ba", 0.0268, 0.6961, 0.7419], ["O", 0.6469, 0.9149, 0.3253], ["O", 0.8688, 0.6163, 0.2341], ["O", 0.0509, 0.9378, 0.7007], ["O", 0.9859, 0.1678, 0.9443], ["Ba", 0.0084, 0.1211, 0.5931], ["Be", 0.4997, 0.8327, 0.7477], ["O", 0.7645, 0.392, 0.7804], ["O", 0.933, 0.0355, 0.2143], ["O", 0.5665, 0.4484, 0.4674], ["Ba", 0.4939, 0.6873, 0.0256], ["O", 0.0427, 0.8726, 0.1422], ["O", 0.7724, 0.4751, 0.4883], ["Ba", 0.1848, 0.475, 0.2709], ["Be", 0.936, 0.9325, 0.1459], ["Be", 0.6961, 0.2514, 0.1147], ["O", 0.6704, 0.9941, 0.6045], ["O", 0.2339, 0.6506, 0.3452], ["O", 0.23, 0.5073, 0.7441]]}, "structure_after_r2scan": {"lattice_angstrom": [[12.618, 0.297, -0.148], [0.297, 12.43, 0.2], [-0.148, 0.2, 12.922]], "sites_fractional": [["Be", 0.2586, 0.2573, 0.1529], ["Ba", 0.4761, 0.0583, 0.6605], ["Ba", 0.6924, 0.0231, 0.1471], ["O", 0.8482, 0.2062, 0.4736], ["Ba", 0.9314, 0.697, 0.0176], ["O", 0.7663, 0.7262, 0.5827], ["Ba", 0.5211, 0.2975, 0.8275], ["Ba", 0.9974, 0.3713, 0.0497], ["O", 0.9695, 0.4287, 0.2729], ["Ba", 0.4298, 0.5839, 0.7659], ["Ba", 0.4376, 0.9261, 0.2516], ["O", 0.3245, 0.3449, 0.2077], ["O", 0.2304, 0.9933, 0.9519], ["O", 0.6335, 0.2237, 0.0245], ["O", 0.4333, 0.8362, 0.6484], ["Ba", 0.7432, 0.63, 0.7454], ["O", 0.7993, 0.3344, 0.0957], ["Be", 0.7116, 0.0706, 0.7019], ["Ba", 0.0644, 0.7655, 0.2921], ["O", 0.3346, 0.6958, 0.9095], ["Be", 0.9652, 0.5453, 0.2219], ["Ba", 0.3268, 0.2256, 0.3833], ["O", 0.9976, 0.5135, 0.9036], ["O", 0.5453, 0.9082, 0.078], ["O", 0.7171, 0.679, 0.0085], ["O", 0.8628, 0.7796, 0.8075], ["O", 0.6402, 0.1673, 0.732], ["Be", 0.3069, 0.7494, 0.3007], ["O", 0.4094, 0.7644, 0.3892], ["Ba", 0.6999, 0.4857, 0.9742], ["Ba", 0.6457, 0.0897, 0.4217], ["Ba", 0.6964, 0.7362, 0.2055], ["O", 0.814, 0.0381, 0.7671], ["Be", 0.6645, 0.5292, 0.4602], ["O", 0.4747, 0.3948, 0.6559], ["O", 0.0794, 0.2656, 0.6923], ["Ba", 0.2202, 0.806, 0.0634], ["O", 0.489, 0.9236, 0.8223], ["Ba", 0.6963, 0.3298, 0.6051], ["Ba", 0.9752, 0.9443, 0.8825], ["O", 0.0648, 0.9234, 0.4925], ["O", 0.3544, 0.4275, 0.4793], ["O", 0.8337, 0.913, 0.0574], ["Ba", 0.4565, 0.5715, 0.3282], ["Ba", 0.9864, 0.363, 0.4689], ["O", 0.1782, 0.7797, 0.6179], ["Ba", 0.4268, 0.0409, 0.9573], ["Ba", 0.8712, 0.638, 0.4528], ["Ba", 0.849, 0.8947, 0.6287], ["O", 0.5826, 0.5211, 0.1645], ["Ba", 0.2027, 0.5461, 0.9343], ["Ba", 0.1748, 0.1989, 0.8632], ["O", 0.4408, 0.0589, 0.4497], ["Ba", 0.9703, 0.4246, 0.7369], ["O", 0.37, 0.7235, 0.1909], ["O", 0.6873, 0.2247, 0.2303], ["Ba", 0.1133, 0.0346, 0.3377], ["Ba", 0.2627, 0.854, 0.7953], ["O", 0.6564, 0.6266, 0.3825], ["O", 0.1306, 0.2043, 0.4416], ["O", 0.2361, 0.8674, 0.2894], ["O", 0.5767, 0.7287, 0.7796], ["Ba", 0.3073, 0.888, 0.4957], ["Ba", 0.8829, 0.2088, 0.2794], ["O", 0.0599, 0.5774, 0.154], ["O", 0.3644, 0.1837, 0.7887], ["Ba", 0.6875, 0.8609, 0.9057], ["Be", 0.4632, 0.4303, 0.5402], ["Ba", 0.7972, 0.2067, 0.8859], ["Ba", 0.2167, 0.5975, 0.5441], ["Ba", 0.5887, 0.7993, 0.4975], ["Ba", 0.2721, 0.3338, 0.6497], ["Ba", 0.7421, 0.4494, 0.2688], ["Ba", 0.4841, 0.3673, 0.1001], ["O", 0.2538, 0.1454, 0.2115], ["O", 0.5004, 0.4788, 0.9278], ["O", 0.0281, 0.5384, 0.5584], ["Be", 0.0978, 0.8764, 0.6006], ["Ba", 0.1104, 0.0816, 0.0849], ["O", 0.1029, 0.7505, 0.907], ["O", 0.1934, 0.286, 0.0516], ["Ba", 0.0351, 0.689, 0.7449], ["O", 0.6424, 0.9206, 0.3216], ["O", 0.8749, 0.6298, 0.241], ["O", 0.0544, 0.9271, 0.7001], ["O", 0.9908, 0.1773, 0.9477], ["Ba", 0.0073, 0.1153, 0.5937], ["Be", 0.5024, 0.8268, 0.7489], ["O", 0.7684, 0.3973, 0.7806], ["O", 0.9297, 0.0298, 0.2103], ["O", 0.5653, 0.4691, 0.4886], ["Ba", 0.4912, 0.6886, 0.03], ["O", 0.0334, 0.8705, 0.1184], ["O", 0.7764, 0.4717, 0.4812], ["Ba", 0.1864, 0.4723, 0.2763], ["Be", 0.9277, 0.9368, 0.1315], ["Be", 0.7057, 0.2604, 0.1147], ["O", 0.675, 0.0052, 0.6058], ["O", 0.2297, 0.653, 0.3424], ["O", 0.2312, 0.5054, 0.7461]]}, "run_times": ["r²SCAN and HSE06 on the channel's crystal in our DFT code (4 atoms): 11 s on 16 vCPUs (Intel Xeon).", "melt and quench of the insulator on the channel with PET-MAD, 10 runs (277 atoms): 682 to 1,529 s each on 16 vCPUs (AMD EPYC, Intel Xeon).", "r²SCAN relaxation of the stack in our DFT code, 10 runs (367 atoms): 481 to 1,798 s each on 16 vCPUs (AMD EPYC, Intel Xeon).", "melt, quench and vibrations of the glass with PET-MAD, on its energy's gradient, 6 runs (100 atoms): 2,608 to 2,852 s each on 4 vCPUs (AMD EPYC).", "r²SCAN relaxation of the glass in our DFT code, 6 runs (100 atoms): 169 to 615 s each on 16 vCPUs (AMD EPYC).", "levels of the glass in our DFT code, once with HSE06 and twice with dielectric-dependent PBE0, 6 runs (100 atoms): 311 to 388 s each on 16 vCPUs (AMD EPYC)."]}